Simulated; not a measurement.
{"formula": "MgNiSn3", "space_group": "C2/m", "property": "plasma frequency and Fermi velocity", "method": {"name": "r²SCAN", "program": "The DFT code and BoltzTraP2 26.3.1", "known_error": "In our tests on 28 metals, its plasma frequencies missed the measured ones by 13% in the median and were mostly too high, most of all in the magnets Fe and FeSn, at 1.7 and 2.6 times the measured."}, "notes": ["BoltzTraP2 interpolated the bands from 3741 irreducible k-points. The sums over the Fermi surface are at 300 K, without spin–orbit coupling. The plasma frequency is Drude's, unscreened. All electrons are taken to have one mean free path λ, which isn't calculated. Correlations that make electrons heavier are left out.", "The remaining notes are on the crystal's structure and ground state.", "r²SCAN puts grey tin, the reference for Sn, about 0.1 eV per atom too far below white tin, the metal (against the real difference in Mehl et al., arXiv:2010.07168). So a metal's formation energy can be about 0.1 eV too high for each Sn atom, as our fit to measured intermetallics also finds, with a wide scatter. That changes its energy above the hull only where elemental Sn is a competing phase."], "structure": {"cell": {"a": 20.782, "b": 3.463, "c": 6.336, "beta": 103.03}, "sites": [["Mg", "4i", 0.0835, 0, 0.125], ["Ni", "4i", 0.3465, 0, 0.0941], ["Sn", "4i", 0.1417, 0, 0.599], ["Sn", "4i", 0.2261, 0, 0.1839], ["Sn", "4i", 0.4767, 0, 0.2602]], "relaxed_in": "r²SCAN", "starting_structure": "a calculated one from the Alexandria database"}, "values": {"plasma_frequency_eV": 4.65, "rms_fermi_velocity_1e5_m_per_s": 7.15, "resistivity_times_mean_free_path_1e-16_ohm_m2": 17.5, "lowest_plasma_frequency_eV": 3.07, "highest_plasma_frequency_eV": 5.98, "resistivity_times_mean_free_path_along_best_axis_1e-16_ohm_m2": 11.4, "resistivity_times_mean_free_path_along_worst_axis_1e-16_ohm_m2": 34.4}, "ground_state": {"method": "r²SCAN", "program": "dft", "energy_above_hull_meV_per_atom": 144, "magnetic_order": "none"}, "notes_on_the_results": {"notes": ["The plasma frequency is 5.98 eV along b, 4.44 at 27° from c and 3.07 at 23° from [101], with a root mean square of 4.65. On their own k-mesh, these sums have 0.36 states per eV and atom at the Fermi level.", "The resistivity times λ is 11.4 × 10⁻¹⁶ Ω m² along b, 18.4 at 28° from c and 34.4 at 23° from [101], with a harmonic mean of 17.5.", "The remaining notes are on the crystal's structure and ground state.", "The crystal's relaxation began in space group P-1 with 10 atoms in the primitive cell, and ended within 0.03 Å of the higher symmetry of space group C2/m."]}, "run_times": {"this_property": ["r²SCAN single point with band energies, 9 runs (10 atoms, 240 k-points): from 12 s (bands at 170 k-points) to 86 s (bands at 1,247 k-points) on 16 vCPUs (Intel Xeon), summing to 5.8 min.", "BoltzTraP2, band interpolation and Boltzmann transport, 3 runs (10 atoms): from 7 s (7 bands, 170 irreducible k-points) to 14 s (8 bands, 1,348 irreducible k-points) on 4 vCPUs (AMD EPYC), summing to 29 s.", "BoltzTraP2, band interpolation and Boltzmann transport (10 atoms, 8 bands, 3,741 irreducible k-points): 30 s on 32 vCPUs (AMD EPYC).", "Together these used 1.8 vCPU-hours."]}}